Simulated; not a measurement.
{"formula": "Y8Sn3BiTe4", "space_group": "R-3m", "property": "plasma frequency and Fermi velocity", "method": {"name": "r²SCAN+rVV10", "program": "The DFT code and BoltzTraP2 26.3.1", "known_error": "In our tests on 28 metals, its plasma frequencies missed the measured ones by 13% in the median and were mostly too high, most of all in the magnets Fe and FeSn, at 1.7 and 2.6 times the measured."}, "notes": ["BoltzTraP2 interpolated the bands from 146 irreducible k-points. The sums over the Fermi surface are at 300 K, without spin–orbit coupling. The plasma frequency is Drude's, unscreened. All electrons are taken to have one mean free path λ, which isn't calculated. Correlations that make electrons heavier are left out."], "values": {"plasma_frequency_eV": 2.76, "rms_fermi_velocity_1e5_m_per_s": 6.94, "resistivity_times_mean_free_path_1e-16_ohm_m2": 45.3, "lowest_plasma_frequency_eV": 2.72, "highest_plasma_frequency_eV": 2.77, "resistivity_times_mean_free_path_along_best_axis_1e-16_ohm_m2": 44.6, "resistivity_times_mean_free_path_along_worst_axis_1e-16_ohm_m2": 46.7}, "structure": {"cell": {"a": 8.781, "c": 21.518}, "sites": [["Y", "6c", 0, 0, 0.2452], ["Y", "18h", 0.1637, 0.8363, 0.0878], ["Sn", "9d", 0.5, 0, 0.5], ["Bi", "3b", 0, 0, 0.5], ["Te", "3a", 0, 0, 0], ["Te", "9e", 0.5, 0, 0]], "relaxed_in": "r²SCAN+rVV10", "starting_structure": "a calculated one from the Alexandria database"}, "ground_state": {"method": "r²SCAN+rVV10", "program": "dft", "energy_above_hull_meV_per_atom": 2, "magnetic_order": "none"}, "notes_on_the_results": {"notes": ["The plasma frequency is 2.77 eV in the ab plane and 2.72 along c, with a root mean square of 2.76. On their own k-mesh, these sums have 0.18 states per eV and atom at the Fermi level.", "The resistivity times λ is 44.6 × 10⁻¹⁶ Ω m² in the ab plane and 46.7 along c, with a harmonic mean of 45.3."]}, "run_times": {"this_property": ["r²SCAN+rVV10 single point with band energies, 5 runs (16 atoms, 98 k-points): from 14 s (bands at 28 k-points) to 66 s (bands at 320 k-points) on 16 vCPUs, summing to 2.9 min.", "BoltzTraP2, band interpolation and Boltzmann transport, 3 runs (16 atoms, 4 bands): from 4 s (28 irreducible k-points) to 4 s (146 irreducible k-points) on 4 vCPUs (AMD EPYC), summing to 12 s.", "Together these used 47 vCPU-minutes."]}}